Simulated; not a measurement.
{"formula": "PuRh3", "space_group": "Pm-3m", "property": "relaxed structure and formation energy", "method": {"name": "r²SCAN", "program": "dft", "known_error": "On compounds of Pa to Cm in our tests, with or without rVV10, it missed over 50 measured formation enthalpies by 0.07 to 0.08 eV per atom and 147 volumes by 2.2% on average."}, "notes": ["A learned potential took the relaxation's first steps, and DFT finished it. No distortion of lower symmetry was looked for, except any that an order of spins or orbitals brings, so the crystal may be unstable against one.", "The values with spin–orbit coupling rest on a further run, with no atom moved and the spins started along c. All the others leave it out. With Pa to Cm we haven't tested the coupling's effect on the formation energy, which can differ much between functionals.", "The hull is built from a list of measured and predicted phases of these elements, in the same method. Most of those were relaxed by a learned potential and then loosely by DFT, which in a few left the potential's cell as it was.", "In our tests the cohesive energies of 22 transition metals missed by 0.4 eV per atom on average, and a compound carries its elements' errors in proportion.", "In our tests the cohesive energies of Th to Cm missed by up to 1 eV per atom.", "The density takes Pu's mass number as 244.", "The states at the Fermi level are averaged over about 0.1 eV.", "The formation energy is relative to distorted δ-Pu (not its usual form, antiferromagnetic in r²SCAN, unlike the real metal) and fcc Rh.", "Our list of phases has no other structure of this formula, so none was compared.", "A partly filled 5f shell has several states in r²SCAN, and a calculation can end in one that is up to 0.1 eV per atom above the lowest, with another gap and another ranking of the magnetic orders. In our tests, r²SCAN's volumes for metals with moments on plutonium ran from 6% too small to 10% too large.", "The moments on plutonium are the spins alone, without the orbital moment, which opposes the spin and is usually as large or larger. The real moments on plutonium, and their order, may be quite different, and in many such metals they vanish. With five 5f electrons plutonium's real moment is about 1 μB at most, and with six it is zero, so a larger spin here doesn't mean a larger real moment.", "Plutonium has no stable isotope, so this crystal is radioactive.", "DFT can miss strong correlation in the 5f bands of plutonium, so the real states at the Fermi level may be quite different.", "r²SCAN can give a metal moments that are too large, or that the real one lacks, and can choose the wrong order."], "structure": {"cell": {"a": 4.018}, "sites": [["Pu", "1a", 0, 0, 0], ["Rh", "3c", 0, 0.5, 0.5]], "relaxed_in": "r²SCAN", "before_relaxation": {"source": "a measured one from the Crystallography Open Database", "space_group": "Pm-3m", "cell": {"a": 4.042}, "sites": [["Pu", "1a", 0, 0, 0], ["Rh", "3c", 0, 0.5, 0.5]]}}, "values": {"formation_energy_eV_per_atom": -0.524, "energy_above_hull_meV_per_atom": 0, "cohesive_energy_eV_per_atom": 5.41, "band_gap_eV": 0.0, "states_at_fermi_level_per_eV_per_atom": 0.83, "unenhanced_sommerfeld_coefficient_mJ_per_K2_per_mol_of_atoms": 1.95, "density_g_per_cm3": 14.15, "volume_Å3_per_atom": 16.21, "magnetic_order": "antiferromagnetic", "kind_of_order_is_decided_in_this_method": true, "net_moment_μB_per_formula_unit": 0.0, "formation_energy_with_spin_orbit_eV_per_atom": -0.579, "band_gap_with_spin_orbit_eV": 0.0, "states_at_fermi_level_with_spin_orbit_per_eV_per_atom": 0.88, "dimensions_of_bonding": 3, "is_polar": false, "nearest_neighbours_Å": {"Pu–Rh": 2.84}, "neighbours": {"Pu": "12 Rh at 2.84 Å [cuboctahedron]", "Rh": "4 Pu at 2.84 Å and 8 Rh at 2.84 Å [cuboctahedron]"}, "lowest_mixture_of_other_formulas": [{"formula": "PuRh2", "space_group": "Fd-3m", "share_of_atoms": 0.75, "formation_energy_eV_per_atom": -0.605}, {"formula": "Rh", "share_of_atoms": 0.25}]}, "measured": ["Measured at an unlisted temperature: a = 4.042 Å (Erdmann and Keller, Journal of Solid State Chemistry 7, 40, 1973; COD 1523572). The relaxed volume is 1.8% smaller.", "The measured magnetic order is antiferromagnetic, down to 2 K, by magnetic susceptibility (Nellis et al., AIP Conference Proceedings, 1973).", "The measured Néel temperature is 6.6 K, by magnetic susceptibility (Nellis et al., AIP Conference Proceedings, 1973).", "A real order can be non-collinear, or repeat over a longer distance than any of the few arrangements that are calculated.", "Measured: band gap 0 eV (AuCu3 type, metallic, no gap).", "Measured: formation enthalpy -198 kJ/mol (298 K, Knudsen effusion mass spectrometry).", "Measured: formation enthalpy -198 kJ/mol, or -0.513 eV/atom (298 K, Knudsen effusion mass spectrometry).", "Measured: volume 16.11 Å³/atom (diffraction)."], "notes_on_the_results": {"notes": ["The relaxed crystal is itself among the listed phases, and the Materials Project or the COD lists a sample in its space group."]}, "run_times": {"relaxation_and_ground_state": ["r²SCAN single point, 7 runs (spin-polarised): from 9 s (4 atoms, 128 k-points) to 49 s (8 atoms, 432 k-points, light settings) on 4 vCPUs (AMD EPYC), summing to 2.8 min.", "r²SCAN single point (8 atoms, 1,728 k-points, spin-polarised): 56 s on 16 vCPUs (AMD EPYC).", "r²SCAN relaxation (4 atoms, 9×9×9 k-mesh, spin-polarised, 4 steps): 43 s on 4 vCPUs (AMD EPYC).", "r²SCAN relaxation, 2 runs (spin-polarised, 4 steps): 37 s (4 atoms, 3,456 k-points) and 2.6 min (8 atoms, 1,728 k-points) on 16 vCPUs (AMD EPYC).", "r²SCAN single point with band energies (8 atoms, 1,728 k-points, bands at 176 k-points, spin-polarised): 71 s on 16 vCPUs (AMD EPYC).", "r²SCAN single point with density of states (8 atoms, 175 k-points, 1,400-point k-mesh for the density of states, spin-polarised): 23 s on 16 vCPUs (AMD EPYC).", "r²SCAN+SOC single point with density of states (8 atoms, 175 k-points, 1,400-point k-mesh for the density of states): 3.1 min on 16 vCPUs (AMD EPYC).", "Together these used 2.6 vCPU-hours."]}}